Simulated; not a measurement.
{"formula": "Na2PuZrTe4", "space_group": "P2/m", "property": "Bader charges", "method": {"name": "r²SCAN+rVV10, with Bader's analysis of the density", "program": "our DFT code", "known_error": "In our tests on over 100 crystals, our DFT code's and VASP's mean charges of an element differed by 0.01 e in the median, and by about 0.3 e at most, in perchlorates, where our DFT code's match a calculation with all the electrons."}, "notes": ["A Bader charge is not an oxidation state: in a salt it's usually smaller, and in an alloy it also counts how the atoms share the space.", "Our own script averages the atoms' charges, and gives any maximum of the density on a bond between two like atoms of a non-metal or metalloid to those atoms.", "Electrons between the atoms, as in an electride, count as an atom's unless the density has a maximum there.", "The values leave out spin–orbit coupling.", "The remaining notes are on the crystal's structure and ground state.", "A partly filled 5f shell has several states in r²SCAN, and a calculation can end in one that is up to 0.1 eV per atom above the lowest, with another gap and another ranking of the magnetic orders. In our tests, r²SCAN's volumes for metals with moments on plutonium ran from 6% too small to 10% too large.", "The ground state's moments on plutonium are the spins alone, without the orbital moments that spin–orbit coupling brings. The real moments on plutonium, and their order, may be quite different, and in many such metals they vanish.", "DFT can miss strong correlation in the 5f bands of plutonium, so the real states at the Fermi level may be quite different.", "r²SCAN+rVV10 can give a metal moments that are too large, or that the real one lacks, and can choose the wrong order."], "caution": "The crystal's structure or ground state is in some doubt; see the notes after the results.", "values": {"mean_charges_e": {"Na": 0.85, "Pu": 1.5, "Zr": 1.71, "Te": -1.23}, "mean_basin_volumes_Å3": {"Na": 10.0, "Pu": 22.9, "Zr": 16.6, "Te": 45.4}}, "structure": {"cell": {"a": 7.452, "b": 4.29, "c": 7.918, "beta": 108.01}, "sites": [["Na", "1a", 0, 0, 0], ["Na", "1e", 0.5, 0.5, 0], ["Pu", "1f", 0, 0.5, 0.5], ["Zr", "1g", 0.5, 0, 0.5], ["Te", "2m", 0.2615, 0, 0.7389], ["Te", "2n", 0.2712, 0.5, 0.2704]], "relaxed_in": "r²SCAN+rVV10", "starting_structure": "a calculated one from the Alexandria database"}, "ground_state": {"method": "r²SCAN+rVV10", "program": "our DFT code", "energy_above_hull_meV_per_atom": 19, "magnetic_order": "antiferromagnetic", "kind_of_order_is_decided_in_this_method": false}, "notes_on_the_results": {"notes": ["The remaining notes are on the crystal's structure and ground state.", "The magnetic order is undecided, since the lowest states are too close to rank with confidence."]}, "run_times": {"this_property": ["Our DFT code, r²SCAN+rVV10 single point with Bader charges (16 atoms, 240 k-points, spin-polarised): 5.9 min on 16 vCPUs (Intel Xeon)."]}}